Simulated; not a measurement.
{"formula": "CsH2PO4", "space_group": "P2_1", "property": "lattice thermal conductivity", "of": {"temperature_K": 600}, "method": {"name": "the phonons' Boltzmann equation by relaxation times, with three-phonon and isotope scattering, and wave-like tunnelling between branches, on forces from r²SCAN", "program": "The DFT code and phono3py 4.13, with our own scripts for the force constants", "known_error": "In our tests near 300 K, some in PBEsol, crystals that were too anharmonic for this method or had imaginary modes came out at 0.3 to 4 times the measured value."}, "notes": ["Hydrogen's zero-point motion is large, and its effect on the force constants is left out.", "Wavevectors q are in the reciprocal axes of the conventional cell.", "The remaining notes are on the crystal's structure and ground state.", "The gap in r²SCAN is typically 20 to 30% too narrow, by our tests."], "caution": "Some of these results are doubtful; see the notes after them.", "values": {}, "structure": {"cell": {"a": 4.917, "b": 6.312, "c": 7.988, "beta": 108.83}, "sites": [["Cs", "2a", 0.0235, 0, 0.2648], ["H", "2a", 0.1771, 0.4931, 0.3542], ["H", "2a", 0.5146, 0.2337, -0.0284], ["P", "2a", 0.4719, 0.9871, 0.7622], ["O", "2a", 0.1515, 0.9944, 0.6761], ["O", "2a", 0.3923, 0.4956, 0.392], ["O", "2a", 0.4135, 0.2964, 0.1211], ["O", "2a", 0.413, 0.6988, 0.1323]], "relaxed_in": "r²SCAN", "starting_structure": "a measured one, of the deuterated compound, from the Crystallography Open Database"}, "ground_state": {"method": "r²SCAN", "program": "dft", "energy_above_hull_meV_per_atom": 0, "magnetic_order": "none"}, "notes_on_the_results": {"notes": ["The conductivity isn't settled, since the fitted force constants give imaginary phonons, among them a long sound wave of 5i cm⁻¹ at q = (0, 0, 1/12) (in the Brillouin zone of P2_1), with 57% of its kinetic energy on Cs, 28% on O and 14% on P, which may be the fit's error or a real instability.", "With the imaginary modes simply left out, phono3py gives 0.92 W/(m K) at 600 K, as a mean over directions, with principal values from 0.63 to 1.4. That is by relaxation times and tunnelling, and without four-phonon scattering. It may be far off, and counts as no value. In our test in DFT, five real crystals with modes of up to 110i cm⁻¹ came out at 0.3 to 1.9 times their measured conductivities.", "A separate calculation of its harmonic spectrum, by frozen waves, found no imaginary mode at its own wavevectors."]}, "run_times": {"this_property": ["Drawing of randomly displaced supercells: 3 s on 4 vCPUs (AMD EPYC).", "r²SCAN single point, 72 runs: from 5 s (80 atoms, 4 k-points) to 20 s (48 atoms, 18 k-points) on 16 vCPUs, summing to 10 min.", "r²SCAN single point, 74 runs: from 9 s (64 atoms, 2 k-points) to 21 s (48 atoms, 2×2×2 k-mesh) on 4 vCPUs (AMD EPYC), summing to 19 min.", "r²SCAN DFPT permittivity and Born charges with their ground state (16 atoms, 40 k-points, further k-points of its own for the field's response): 11 s on 16 vCPUs (AMD EPYC).", "phono3py, harmonic phonons, after a fit of force constants to given forces (16 atoms, 441 q-points): 4.7 min on 16 vCPUs (AMD EPYC).", "phono3py, phonon Boltzmann transport by relaxation times with three-phonon scattering, after a fit of force constants to given forces (16 atoms, 441 q-points): 5.8 min on 16 vCPUs (Intel Xeon).", "Together these used 6.9 vCPU-hours."]}}